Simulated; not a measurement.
{"formula": "Cs3Rb5H8", "space_group": "R-3m", "property": "electric field gradients and quadrupole couplings", "method": {"name": "r²SCAN+rVV10", "program": "dft", "known_error": "In our tests on 74 crystals, 83 quadrupole couplings of various elements lay typically 10% from the measured ones, and within 25% four times in five, though small ones can be far off."}, "notes": ["The gradients are for atoms at rest. Vzz is the tensor's principal value of largest size. A coupling is the size of eQVzz/h, for the isotope's tabulated quadrupole moment Q (Stone, IAEA, INDC(NDS)-0833, 2021). A site's number counts its element's sites in the structure's order.", "Our tests had no ²H.", "The remaining notes are on the crystal's structure and ground state.", "The gap in r²SCAN+rVV10 is typically 20 to 30% too narrow, by our tests."], "caution": "Some of these results are doubtful; see the notes after them.", "structure": {"cell": {"a": 8.58, "c": 21.137}, "sites": [["Cs", "9d", 0.5, 0, 0.5], ["Rb", "3a", 0, 0, 0], ["Rb", "3b", 0, 0, 0.5], ["Rb", "9e", 0.5, 0, 0], ["H", "6c", 0, 0, 0.2555], ["H", "18h", 0.1631, 0.8369, 0.5869]], "relaxed_in": "r²SCAN+rVV10", "starting_structure": "a calculated one from the Alexandria database"}, "values": {"sites": {"Cs": {"Vzz_1e21_V_per_m2": -3.11, "asymmetry": 0.97, "isotope": "133Cs", "quadrupole_coupling_size_MHz": 0.258, "highest_NQR_line_MHz": 0.05}, "Rb1": {"Vzz_1e21_V_per_m2": 1.82, "asymmetry": 0.0, "Vzz_axis": "along c", "isotope": "87Rb", "quadrupole_coupling_size_MHz": 5.88, "highest_NQR_line_MHz": 2.94}, "Rb2": {"Vzz_1e21_V_per_m2": -2.12, "asymmetry": 0.0, "Vzz_axis": "along c", "isotope": "87Rb", "quadrupole_coupling_size_MHz": 6.83, "highest_NQR_line_MHz": 3.42}, "Rb3": {"Vzz_1e21_V_per_m2": -1.36, "asymmetry": 0.92, "Vzz_axis": "at 45° to the line to its nearest atom, an H", "isotope": "87Rb", "quadrupole_coupling_size_MHz": 4.39, "highest_NQR_line_MHz": 2.49}, "H1": {"Vzz_1e21_V_per_m2": 0.0}, "H2": {"Vzz_1e21_V_per_m2": -0.011, "asymmetry": 0.07, "isotope": "2H", "quadrupole_coupling_size_MHz": 0.0007, "highest_NQR_line_MHz": 0.0006}}}, "ground_state": {"method": "r²SCAN+rVV10", "program": "dft", "energy_above_hull_meV_per_atom": 8, "magnetic_order": "none"}, "notes_on_the_results": {"notes": ["At H1, Vzz is under 0.005 in size, and is counted as zero.", "Where the asymmetry is near 1, Vzz's sign and axis say little."]}, "run_times": {"this_property": ["r²SCAN+rVV10 single point with electric field gradients (16 atoms, 108 k-points): 24 s on 4 vCPUs (Intel Xeon)."]}}